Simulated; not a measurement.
{"material": "amorphous SiO₂/largely crystalline HfO₂ with an oxide layer of 75% Ba and 25% Ge", "family": "dipole layers between amorphous silica and largely crystalline hafnia", "design": {"dopant": "Ba", "codopant": "Ge", "share": 25}, "added_cations_1e14_per_cm2": {"Ba": 5.44, "Ge": 1.81}, "method": "Learned potentials made this structure. NEP89 quenched the two films, and PET-MAD relaxed them, and then, with every mass set to 25 u, melted the middle of the stack at 5000 K, held it at 3200 K for 4.5 ps, cooled it to 1400 K in 9 ps and then to 100 K, and relaxed it. r²SCAN at 500 eV (PAW, Γ point, dipole correction) then relaxed it for up to 12 steps, towards 0.12 eV/Å. Atoms tagged 0 stayed where the potentials put them, and those tagged 2 moved as one body. The undoped stacks' and crystalline oxides' values were calculated beforehand in the DFT code, with the same PAW files. A threshold shift is the vacuum step of a blank, which is the same stack with a layer of HfO₂, less this stack's.", "check_against_measurements": "This method missed its check: for six elements, differences between mean shifts were 0.32 V off, where 0.25 was allowed and predicting no change gives 0.44. That supports a large change's direction, and not its size. The other quantities are unchecked. No measured shift was compared for Ba. No measured shift was compared for Ge.", "limits": "There is no silicon channel, gate metal or fixed charge, and the layer was put at the interface by hand. The potentials have no explicit long-range electrostatics. PET-MAD's energies favour large dipoles more than r²SCAN's do, so it probably exaggerates differences between layers. The slab's free faces can set its gap. The melt's height is fixed by an assumed volume for each oxide, which the added thickness mostly repeats.", "note": "This is one small glass. Its step scatters from glass to glass by 0.6 to 1.2 V, depending on the layer, so only the mean of many is a prediction. A state's shares are as the DFT code divides it among the atoms, and another division would give other shares.", "zero_of_the_shifts": "The blank only adds HfO₂ to HfO₂, which should shift nothing, yet its vacuum step lies 0.26 ± 0.05 V from that of the stack with no layer, for an unknown cause. So the zero of these shifts is unsure by about that much, and those from the blank were mostly more negative than the measured ones.", "threshold_shift_of_all_cells_V": {"mean": -1.152, "standard_error": 0.093, "cells": 126, "mean_from_the_stack_with_no_layer": -0.889}, "r2SCAN": {"vacuum_step_hafnia_less_silica_eV": -1.189, "slab_gap_eV": 3.677, "highest_filled_state_shares": {"Si": 0.04, "O": 0.94, "Hf": 0.0, "Ba": 0.01, "Ge": 0.0}, "lowest_empty_state_shares": {"Si": 0.03, "O": 0.57, "Hf": 0.17, "Ba": 0.21, "Ge": 0.03}, "threshold_shift_V": -0.427, "largest_force_left_eV_per_angstrom": 0.089, "dopants": {"Ba": {"effective_coordination_number": 5.19, "oxygen_bond_angstrom": 2.682, "share_of_its_oxygens_on_Si": 0.72, "share_of_its_oxygens_on_Hf": 0.32}, "Ge": {"effective_coordination_number": 3.96, "oxygen_bond_angstrom": 1.767, "share_of_its_oxygens_on_Si": 0.12, "share_of_its_oxygens_on_Hf": 0.62}}, "Si_O_Si_bridges": 41, "oxygens_on_one_Si": 14, "O_O_bonds": 0}, "structure_from_the_learned_potentials": {"cell_angstrom": [10.5, 10.5, 30.0], "elements": "Si O Si O O O O O O Si O O O O Si Si O Si O Si O O O O Si O Si Si O O Si O O Si Si Si O O O Si O Si O O O Si Si Si Si O O O O O O O O O O O Si Si O O Si O O Si O O O O Hf O O O O O O O O O O O Hf Hf Hf O Hf O O O O O Hf Hf O O Hf O Hf O O O Hf O O O O Hf Hf O O Hf O O O O Hf Hf O O Hf Hf O O Hf O O Hf O O O Hf Hf O O O Hf O Hf O Hf O Ba O Ba O Ge Ba O O O Ge O Ba Ba Ba O O O O", "tags": "111010101100101011100001100001100000100110101101111001101110001000011100111121222112111212221112212122221211222122212111211211122111122112212222111111111111111111", "positions_angstrom": [[7.569, 0.116, 11.776], [0.004, 1.086, 10.632], [1.792, 2.953, 13.778], [9.895, 1.526, 6.416], [7.344, 6.221, 9.803], [2.95, 8.216, 5.694], [3.261, 3.392, 17.383], [3.954, 6.67, 9.118], [9.054, 0.232, 12.546], [10.071, 1.494, 12.145], [7.539, 0.433, 5.647], [5.524, 9.154, 5.619], [8.743, 6.658, 13.384], [8.316, 4.594, 8.059], [9.359, 7.82, 17.343], [4.426, 3.384, 8.942], [7.042, 3.846, 13.302], [7.155, 4.778, 9.227], [2.095, 2.482, 10.566], [0.412, 2.685, 6.959], [1.203, 8.597, 7.605], [1.874, 0.763, 8.583], [1.94, 2.366, 6.542], [6.559, 9.559, 12.446], [5.476, 8.378, 11.973], [10.326, 4.081, 6.394], [7.068, 9.426, 6.089], [8.041, 10.284, 8.689], [0.317, 2.795, 8.588], [5.288, 8.564, 10.372], [2.626, 2.045, 16.7], [9.375, 7.399, 7.639], [2.1, 6.208, 7.188], [9.219, 7.242, 6.022], [4.06, 9.236, 6.348], [2.875, 1.327, 7.393], [1.039, 4.302, 14.092], [3.12, 4.274, 8.613], [8.546, 5.795, 5.697], [7.522, 3.085, 12.003], [6.908, 1.572, 11.908], [1.636, 7.568, 6.415], [1.255, 7.401, 12.16], [5.764, 4.244, 8.588], [7.521, 3.757, 10.518], [3.44, 2.331, 11.5], [8.265, 1.59, 6.524], [4.085, 8.255, 9.357], [1.483, 7.646, 10.613], [4.548, 3.06, 10.534], [7.767, 10.167, 10.249], [0.289, 7.352, 5.489], [3.415, 0.221, 6.349], [4.134, 8.458, 12.82], [2.666, 8.624, 10.099], [9.588, 9.929, 8.353], [9.197, 2.864, 12.204], [3.805, 0.948, 12.119], [2.261, 7.358, 15.496], [7.849, 1.303, 8.103], [10.303, 8.498, 8.403], [2.657, 5.803, 8.663], [1.593, 6.142, 9.862], [7.112, 9.356, 7.721], [8.732, 4.411, 6.515], [4.313, 8.902, 7.9], [8.168, 8.371, 5.488], [1.064, 1.754, 9.593], [0.808, 1.72, 13.18], [0.04, 8.138, 9.969], [4.19, 2.051, 8.039], [7.878, 3.098, 6.023], [4.251, 10.09, 18.24], [4.161, 3.327, 20.506], [0.469, 6.049, 20.848], [9.658, 6.744, 18.613], [0.706, 4.377, 24.511], [2.11, 5.98, 18.164], [4.208, 4.378, 24.512], [0.708, 9.626, 24.512], [9.46, 1.968, 22.502], [4.304, 0.838, 20.906], [1.204, 1.445, 17.188], [7.708, 9.625, 24.511], [7.449, 10.057, 19.163], [3.842, 4.727, 18.987], [6.131, 7.215, 20.321], [4.209, 9.626, 24.512], [0.6, 5.125, 19.176], [5.959, 9.943, 22.692], [5.956, 1.97, 22.502], [9.459, 9.943, 22.691], [7.947, 8.658, 17.644], [3.859, 0.956, 16.743], [0.724, 10.325, 18.515], [2.457, 8.476, 24.083], [4.205, 7.186, 24.449], [5.003, 9.043, 16.678], [9.459, 3.226, 24.084], [5.981, 0.918, 18.706], [4.208, 5.811, 22.982], [7.71, 4.376, 24.512], [7.71, 7.184, 24.452], [4.21, 1.936, 24.459], [9.568, 7.617, 20.527], [2.458, 4.695, 22.693], [6.732, 6.469, 18.48], [6.987, 8.44, 14.954], [9.459, 4.69, 22.689], [5.958, 3.226, 24.085], [9.459, 8.475, 24.083], [7.638, 0.776, 20.837], [0.708, 7.184, 24.456], [4.21, 0.564, 22.986], [2.452, 7.222, 22.498], [4.476, 6.056, 20.446], [0.709, 1.935, 24.458], [7.819, 8.603, 20.495], [7.631, 4.657, 18.889], [6.234, 7.522, 16.709], [2.46, 1.973, 22.504], [9.25, 0.654, 18.806], [9.27, 2.046, 20.33], [2.458, 3.228, 24.087], [0.648, 1.284, 20.698], [0.215, 9.057, 19.989], [2.6, 1.976, 20.464], [5.96, 4.693, 22.694], [5.959, 7.219, 22.5], [5.826, 2.216, 20.327], [7.778, 6.016, 20.798], [1.97, 3.811, 19.678], [7.566, 3.247, 20.422], [7.71, 0.561, 22.985], [0.708, 5.813, 22.982], [9.658, 3.753, 19.202], [5.723, 3.887, 18.71], [7.708, 1.934, 24.454], [0.71, 0.563, 22.985], [5.594, 8.911, 19.316], [7.71, 5.81, 22.983], [9.462, 7.218, 22.5], [5.958, 8.476, 24.082], [2.459, 9.947, 22.695], [5.673, 3.631, 15.998], [2.573, 2.298, 15.054], [9.397, 5.793, 11.058], [6.286, 6.034, 15.189], [7.136, 7.021, 13.936], [4.475, 10.417, 14.304], [2.66, 8.761, 18.023], [7.872, 4.066, 17.076], [3.02, 3.37, 12.742], [2.845, 7.254, 17.114], [4.42, 6.39, 17.272], [3.232, 6.119, 13.439], [0.017, 8.427, 14.33], [9.172, 4.52, 14.961], [6.161, 6.966, 12.448], [2.591, 0.495, 19.107], [10.491, 8.978, 17.162], [9.248, 6.92, 16.053]]}, "structure_after_r2SCAN": {"cell_angstrom": [10.5, 10.5, 30.0], "elements": "Si O Si O O O O O O Si O O O O Si Si O Si O Si O O O O Si O Si Si O O Si O O Si Si Si O O O Si O Si O O O Si Si Si Si O O O O O O O O O O O Si Si O O Si O O Si O O O O Hf O O O O O O O O O O O Hf Hf Hf O Hf O O O O O Hf Hf O O Hf O Hf O O O Hf O O O O Hf Hf O O Hf O O O O Hf Hf O O Hf Hf O O Hf O O Hf O O O Hf Hf O O O Hf O Hf O Hf O Ba O Ba O Ge Ba O O O Ge O Ba Ba Ba O O O O", "tags": "111010101100101011100001100001100000100110101101111001101110001000011100111121222112111212221112212122221211222122212111211211122111122112212222111111111111111111", "positions_angstrom": [[7.55, 0.127, 11.751], [-0.006, 1.081, 10.614], [1.779, 2.96, 13.734], [9.895, 1.526, 6.416], [7.318, 6.27, 9.748], [2.95, 8.216, 5.694], [3.17, 3.416, 17.296], [3.954, 6.67, 9.118], [9.024, 0.257, 12.539], [10.047, 1.506, 12.115], [7.539, 0.433, 5.647], [5.524, 9.154, 5.619], [8.687, 6.65, 13.346], [8.316, 4.594, 8.059], [9.256, 7.84, 17.252], [4.426, 3.384, 8.942], [7.011, 3.8, 13.298], [7.142, 4.814, 9.206], [2.086, 2.498, 10.552], [0.412, 2.685, 6.959], [1.203, 8.597, 7.605], [1.874, 0.763, 8.583], [1.94, 2.366, 6.542], [6.549, 9.574, 12.428], [5.465, 8.393, 11.955], [10.326, 4.081, 6.394], [7.068, 9.426, 6.089], [8.041, 10.284, 8.689], [0.317, 2.795, 8.588], [5.276, 8.592, 10.36], [2.571, 2.052, 16.621], [9.375, 7.399, 7.639], [2.1, 6.208, 7.188], [9.219, 7.242, 6.022], [4.06, 9.236, 6.348], [2.875, 1.327, 7.393], [1.042, 4.313, 14.08], [3.12, 4.274, 8.613], [8.546, 5.795, 5.697], [7.501, 3.095, 11.969], [6.892, 1.586, 11.826], [1.636, 7.568, 6.415], [1.244, 7.393, 12.152], [5.764, 4.244, 8.588], [7.502, 3.822, 10.518], [3.434, 2.33, 11.482], [8.265, 1.59, 6.524], [4.078, 8.256, 9.352], [1.475, 7.639, 10.607], [4.549, 3.05, 10.526], [7.774, 10.138, 10.243], [0.289, 7.352, 5.489], [3.415, 0.221, 6.349], [4.136, 8.47, 12.819], [2.654, 8.618, 10.09], [9.588, 9.929, 8.353], [9.173, 2.877, 12.158], [3.785, 0.942, 12.09], [2.162, 7.383, 15.418], [7.849, 1.303, 8.103], [10.303, 8.498, 8.403], [2.657, 5.803, 8.663], [1.585, 6.141, 9.853], [7.112, 9.356, 7.721], [8.732, 4.411, 6.515], [4.313, 8.902, 7.9], [8.168, 8.371, 5.488], [1.062, 1.752, 9.588], [0.782, 1.743, 13.141], [0.036, 8.138, 9.966], [4.19, 2.051, 8.039], [7.878, 3.098, 6.023], [4.154, 10.112, 18.187], [4.075, 3.361, 20.403], [0.386, 6.095, 20.76], [9.555, 6.767, 18.52], [0.617, 4.449, 24.412], [2.008, 6.006, 18.063], [4.119, 4.45, 24.412], [0.618, 9.699, 24.413], [9.37, 2.04, 22.403], [4.217, 0.881, 20.796], [1.137, 1.446, 17.068], [7.618, 9.698, 24.412], [7.371, 10.097, 19.07], [3.763, 4.762, 18.893], [6.044, 7.257, 20.232], [4.12, 9.698, 24.412], [0.519, 5.163, 19.099], [5.869, 10.016, 22.593], [5.867, 2.042, 22.403], [9.37, 10.015, 22.592], [7.853, 8.684, 17.558], [3.816, 0.984, 16.7], [0.638, 10.338, 18.415], [2.368, 8.548, 23.983], [4.115, 7.258, 24.35], [4.907, 9.058, 16.62], [9.37, 3.298, 23.985], [5.907, 0.945, 18.605], [4.119, 5.883, 22.882], [7.621, 4.449, 24.413], [7.621, 7.257, 24.353], [4.12, 2.008, 24.359], [9.47, 7.646, 20.426], [2.368, 4.767, 22.594], [6.637, 6.494, 18.396], [6.897, 8.452, 14.888], [9.37, 4.762, 22.59], [5.869, 3.298, 23.986], [9.37, 8.547, 23.984], [7.553, 0.822, 20.736], [0.619, 7.256, 24.357], [4.12, 0.636, 22.887], [2.363, 7.294, 22.399], [4.387, 6.099, 20.352], [0.62, 2.008, 24.358], [7.736, 8.644, 20.398], [7.549, 4.687, 18.794], [6.133, 7.54, 16.639], [2.371, 2.046, 22.404], [9.168, 0.689, 18.7], [9.187, 2.083, 20.221], [2.369, 3.3, 23.987], [0.556, 1.327, 20.606], [0.117, 9.086, 19.89], [2.502, 2.022, 20.368], [5.87, 4.766, 22.594], [5.87, 7.291, 22.401], [5.741, 2.252, 20.22], [7.694, 6.062, 20.706], [1.882, 3.853, 19.593], [7.48, 3.276, 20.313], [7.62, 0.633, 22.885], [0.618, 5.885, 22.883], [9.579, 3.793, 19.128], [5.639, 3.916, 18.609], [7.619, 2.007, 24.355], [0.62, 0.635, 22.886], [5.509, 8.947, 19.246], [7.621, 5.882, 22.883], [9.372, 7.291, 22.401], [5.869, 8.548, 23.982], [2.37, 10.019, 22.595], [5.609, 3.592, 15.912], [2.574, 2.271, 14.976], [9.37, 5.824, 11.028], [6.188, 6.036, 15.124], [7.08, 7.012, 13.9], [4.522, 10.445, 14.281], [2.556, 8.793, 17.932], [7.81, 4.076, 16.994], [3.008, 3.38, 12.706], [2.746, 7.285, 17.031], [4.322, 6.42, 17.187], [3.21, 6.128, 13.439], [-0.042, 8.438, 14.274], [9.151, 4.517, 14.905], [6.155, 6.973, 12.383], [2.49, 0.525, 19.026], [10.393, 8.99, 17.066], [9.131, 6.93, 15.972]]}, "run_times": ["melt and quench of 2 cells with the learned potential PET-MAD, 64 runs (162 atoms): 2,371 to 5,927 s each on 4 vCPUs (AMD EPYC, Intel Xeon).", "r²SCAN relaxation, 126 runs (162 atoms): 121 to 983 s each on 16 vCPUs (AMD EPYC, Intel Xeon).", "HSE06 single point, 4 runs (162 atoms): 377 to 1,024 s each on 16 vCPUs (AMD EPYC, Intel Xeon).", "r²SCAN relaxation (162 atoms): 635 s on 16 vCPUs (AMD EPYC)."]}